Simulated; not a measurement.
{"formula": "LaScSb", "space_group": "P4/nmm", "property": "Mössbauer parameters", "of": {"nucleus": "121Sb"}, "method": {"name": "r²SCAN+rVV10", "program": "dft", "known_error": "In our tests its isomer shifts missed 16 measured ones by 0.5 mm/s on average, and its quadrupole couplings missed 83 measured ones of various elements, three of them Sb's, by 10% in the median."}, "notes": ["The parameters are for atoms at rest. Velocities are for the γ ray of 37.13 keV. The coupling is eQVzz, for the ground level's tabulated quadrupole moment Q of −543 mb (Stone, IAEA, INDC(NDS)-0833, 2021).", "The hyperfine field rests on the calculated magnetic order, leaves out its orbital and dipolar parts, and isn't given as a value. At Sb in Pd₂MnSb it was 15% too large (Phys. Rev. C 13, OSTI 7362589).", "The isomer shift is against InSb, from the density at the nucleus by a straight line that is fitted to the measured shifts of 16 sites. In our tests that line put InSb itself at +0.47 mm/s, and not at zero. How well it ranks similar crystals hasn't been tested.", "Spin–orbit coupling is left out, which can move the gradients at and beside Sb. In our tests it moved some heavy elements' by next to nothing, and Bi's in Bi₂Se₃ by over half.", "The gradients are those of the magnetic state, whose order, uneven filling of the orbitals or slight distortion can give a site a gradient or an asymmetry that the structure's symmetry forbids.", "The remaining notes are on the crystal's structure and ground state.", "r²SCAN+rVV10 can give a metal moments that are too large, or that the real one lacks, and can choose the wrong order."], "caution": "Some of these results are doubtful; see the notes after them.", "values": {"sites": {"Sb": {"isomer_shift_mm_per_s": 1.7, "quadrupole_coupling_mm_per_s": -1.81, "Vzz_1e21_V_per_m2": 4.14, "asymmetry": 0, "Vzz_axis": "along c", "contact_hyperfine_field_T": null}}}, "structure": {"origin_choice": 2, "cell": {"a": 4.435, "c": 8.655}, "sites": [["La", "2c", 0.25, 0.25, 0.3556], ["Sc", "2a", 0.75, 0.25, 0], ["Sb", "2c", 0.25, 0.25, 0.7602]], "relaxed_in": "r²SCAN+rVV10", "starting_structure": "a calculated one from the Alexandria database"}, "ground_state": {"method": "r²SCAN+rVV10", "program": "dft", "energy_above_hull_meV_per_atom": 7, "magnetic_order": "ferromagnetic", "kind_of_order_is_decided_in_this_method": false}, "notes_on_the_results": {"notes": ["At Sb, a coarser mesh of k-points changes the quadrupole coupling by 0.21 mm/s.", "At Sb the calculation gives a contact hyperfine field of −1.0 T, counted as positive along the crystal's net spin moment.", "The remaining notes are on the crystal's structure and ground state.", "The crystal lies 7 meV per atom above another structure of this formula, one from the Materials Project in space group I4/mmm.", "The magnetic order is undecided, since the lowest states are too close to rank with confidence."]}, "run_times": {"this_property": ["r²SCAN+rVV10 single point with electric field gradients, 2 runs (6 atoms, spin-polarised): 48 s (1,152 k-points) and 59 s (2,366 k-points) on 16 vCPUs (AMD EPYC).", "r²SCAN+rVV10 single point (6 atoms, 512 k-points, spin-polarised): 94 s on 4 vCPUs (AMD EPYC).", "Together these used 35 vCPU-minutes."]}}